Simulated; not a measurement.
{"formula": "La2RuAuN", "space_group": "P4/mmm", "property": "orbital make-up of the electronic states", "method": {"name": "r²SCAN, with Löwdin's projections of the states", "program": "our DFT code", "known_error": "In our tests on 61 crystals, our DFT code and VASP agreed within 0.05 eV on a centre and 1 point on a share nine times in ten, but another choice of orbitals often changes a share by 10 to 60% of itself, and typically moves a centre by 0.1 eV, or by 0.3 for an early metal's d and 0.7 for a metal's p."}, "notes": ["Our DFT code projects the states on free atoms' orbitals, made orthogonal by Löwdin's method, and our own script averages over energy, so counts and shares are approximate.", "A shell's centre is the mean energy of the middle 80% of its filled states, over all its element's atoms, and its marks are the means around their 10% and 90% points. Its count includes its share of the bonds, so a formally empty shell has one too.", "What a shell has below the lowest energy that is counted, as in the 2s bands of N, O and F, is left out, so its count can be short.", "Energies are from the Fermi level, and states are counted down to −12 eV. A shell may have gaps between its marks, so its centre is a mean and needn't be a level. Weight in a distant band can pull a mark far out, and the centre too.", "Densities of states are of both spins, and are converged to about 5%, except beside narrow peaks and in dips. Those at the Fermi level are averaged over about 0.1 eV, so beside a steep edge they take in its tail.", "The rest of the states lies in shells that aren't named, such as most elements' outer s, or in no orbital, as between the atoms. Most metals' empty p shells aren't projected on, so their neighbours' counts and shares take in part of that weight.", "The d shell of La is wide enough to take in part of the neighbours' states, so its weight in the filled states and at the Fermi level can be too high.", "The f shell of La is empty in the free atom, so its count is mixed in from other states, and its weight in the filled states and at the Fermi level depends much on the projection.", "These states are calculated without spin–orbit coupling, which would split Au 5d."], "structure": {"cell": {"a": 5.275, "c": 3.838}, "sites": [["La", "2e", 0, 0.5, 0.5], ["Ru", "1a", 0, 0, 0], ["Au", "1c", 0.5, 0.5, 0], ["N", "1b", 0, 0, 0.5]], "relaxed_in": "r²SCAN", "starting_structure": "a calculated one from the Alexandria database"}, "values": {"filled_shells": {"La 5d": {"electrons_per_atom": 2.0, "centre_eV": -2.71, "lower_mark_eV": -5.3, "upper_mark_eV": -0.5}, "La 4f": {"electrons_per_atom": 0.2, "centre_eV": -2.39, "lower_mark_eV": -5.1, "upper_mark_eV": -0.3}, "Ru 4d": {"electrons_per_atom": 6.9, "centre_eV": -2.4, "lower_mark_eV": -5.5, "upper_mark_eV": -1.0}, "Au 5d": {"electrons_per_atom": 9.6, "centre_eV": -4.91, "lower_mark_eV": -5.2, "upper_mark_eV": -4.3}, "N 2p": {"electrons_per_atom": 3.9, "centre_eV": -4.85, "lower_mark_eV": -6.8, "upper_mark_eV": -2.5}}, "states_at_the_fermi_level_per_eV_per_atom": 0.4, "mean_states_per_eV_per_atom_in_ranges_from_the_fermi_level": {"−1.5 to 0 eV": 0.46, "−0.3 to 0 eV": 0.39, "0 to 0.3 eV": 0.55, "0 to 1.5 eV": 0.93}, "shares_at_the_fermi_level_percent": {"La 5d": 45, "Ru 4d": 21, "La 4f": 7, "N 2p": 4, "Au 5d": 3, "the rest": 21}, "states_at_the_fermi_level_per_eV_per_atom_of_its_element": {"La 5d": 0.45, "La 4f": 0.072, "Ru 4d": 0.42, "Au 5d": 0.053, "N 2p": 0.079}}, "ground_state": {"method": "r²SCAN", "program": "our DFT code", "energy_above_hull_meV_per_atom": 70, "magnetic_order": "none"}, "notes_on_the_results": {"notes": ["Within 1.5 eV of the Fermi level the density of states, per eV and atom and averaged over about 0.1 eV, is highest (1.29) at the upper end of that range. Within 1.5 eV of the Fermi level it is lowest (0.39) at −0.30 eV."]}, "run_times": {"this_property": ["Our DFT code, r²SCAN single point with density of states (5 atoms, 441 k-points, 2,873-point k-mesh for the density of states): 53 s on 4 vCPUs (Intel Xeon)."]}}